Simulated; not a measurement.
{"formula": "FrGdGeS4", "space_group": "P2_12_12_1", "property": "relaxed structure and formation energy", "method": {"name": "r²SCAN+rVV10", "program": "dft", "known_error": "On compounds with a large volume per atom in our tests, it missed measured formation enthalpies by 0.06 eV per atom and volumes by 1.7% on average."}, "notes": ["DFT took every step of the relaxation. No distortion of lower symmetry was looked for, except any that an order of spins or orbitals brings, so the crystal may be unstable against one.", "The values with spin–orbit coupling rest on a further run, with no atom moved and the spins started along c. All the others leave it out.", "The hull is built from a list of measured and predicted phases of these elements, in the same method. Most of those were relaxed by a learned potential and then loosely by DFT, which in a few left the potential's cell as it was.", "A label such as S1 counts that element's sites, in the structure's order.", "Our list of phases has no other structure of this formula, so none was compared.", "Nearly all the compounds of Fr from which the hull is built are copies of like elements' compounds, so a missing competing phase is likelier than usual.", "Francium has no stable isotope, so this crystal is radioactive.", "The gap in r²SCAN+rVV10 is typically 20 to 30% too narrow, by our tests.", "r²SCAN+rVV10 can choose the wrong magnetic order, or give one to a crystal that really has none."], "caution": "Some of these results are doubtful; see the notes after them.", "values": {"formation_energy_eV_per_atom": -1.478, "energy_above_hull_meV_per_atom": 0, "band_gap_eV": 2.8, "gap_is_direct": false, "least_direct_gap_eV": 2.88, "density_g_per_cm3": 4.93, "volume_Å3_per_atom": 27.98, "magnetic_order": "antiferromagnetic", "kind_of_order_is_decided_in_this_method": false, "net_moment_μB_per_formula_unit": 0.0, "formation_energy_with_spin_orbit_eV_per_atom": -1.478, "band_gap_with_spin_orbit_eV": 2.75, "dimensions_of_bonding": 3, "is_polar": false, "nearest_neighbours_Å": {"Ge–S": 2.18, "Gd–S": 2.8, "Fr–S": 3.47}, "neighbours": {"Fr": "10 S at 3.47 to 4.50 Å and 3 Ge (1 at 4.01, 1 at 4.34 and 1 at 4.45 Å) [1 more S at 4.74 Å]", "Gd": "7 S at 2.80 to 2.98 Å", "Ge": "4 S (1 at 2.18, 1 at 2.21 and 2 at 2.22 Å) [GeS₄ tetrahedron, angles 102 to 117°]", "S1": "1 Ge at 2.18 Å, 1 Gd at 2.83 Å and 4 Fr (3 at 3.56 to 3.63 and 1 at 4.25 Å)", "S2": "1 Ge at 2.22 Å, 2 Gd at 2.87 and 2.91 Å and 3 Fr (1 at 3.69, 1 at 3.93 and 1 at 4.50 Å)", "S3": "1 Ge at 2.22 Å, 2 Gd at 2.84 and 2.85 Å and 2 Fr at 3.78 and 3.80 Å", "S4": "1 Ge at 2.21 Å, 2 Gd at 2.80 and 2.98 Å and 1 Fr at 3.47 Å"}, "shortest_distances_of_other_pairs_Å": {"Gd–Ge": 3.39}, "lowest_mixture_of_other_formulas": [{"formula": "Fr2Ge2S5", "space_group": "C2/c", "share_of_atoms": 0.643, "formation_energy_eV_per_atom": -0.919, "structure_is_by_analogy": true}, {"formula": "Gd2S3", "space_group": "Pnma", "share_of_atoms": 0.357, "formation_energy_eV_per_atom": -2.392, "structure_is_from": "the Materials Project"}], "energy_above_that_mixture_meV_per_atom": -33}, "structure": {"cell": {"a": 6.438, "b": 6.774, "c": 17.965}, "sites": [["Fr", "4a", -0.0015, 0.0093, 0.0306], ["Gd", "4a", 0.207, 0.0172, 0.7722], ["Ge", "4a", 0.2094, 0.5196, 0.167], ["S", "4a", 0.0623, 0.0149, 0.4058], ["S", "4a", 0.0594, 0.2428, 0.6475], ["S", "4a", 0.0982, 0.7508, 0.6558], ["S", "4a", 0.1017, 0.5825, 0.2813]], "relaxed_in": "r²SCAN+rVV10", "before_relaxation": {"source": "a guess, made by putting other elements into another crystal's structure, with its cell estimated from like compounds, by learned potentials and a fit to DFT's volumes", "space_group": "P2_12_12_1", "cell": {"a": 6.579, "b": 6.865, "c": 18.127}, "sites": [["Fr", "4a", 0.0286, 0.0066, 0.0319], ["Gd", "4a", 0.2069, 0.0208, 0.7723], ["Ge", "4a", 0.2083, 0.5145, 0.1686], ["S", "4a", 0.0598, 0.0124, 0.4042], ["S", "4a", 0.0647, 0.2488, 0.6484], ["S", "4a", 0.0976, 0.7513, 0.6563], ["S", "4a", 0.099, 0.5766, 0.2824]]}}, "notes_on_the_results": {"notes": ["The lowest orders that were compared lie within 1 meV per magnetic atom of each other, so in this method the crystal would order only below about 10 K, if at all, unless other pairs of spins couple more strongly.", "Through its 7 S, Gd shares edges with 2 Gd and 3 Ge, and corners with 2 Gd and 1 Ge. Through its 4 S, Ge shares edges with 3 Gd, and a corner with 1 Gd. That count leaves out Fr.", "The formation energy is relative to bcc Fr (a calculated form, as the solid has never been made), ferromagnetic hcp Gd, diamond Ge and orthorhombic S₈.", "The relaxed crystal is itself among the listed phases, one built by analogy with a form of CsSmGeS₄.", "The magnetic order is undecided, since the lowest states are too close to rank with confidence.", "The gap depends on the order: in r²SCAN+rVV10 and on the same k-points, another state, with a net moment of 3.5 μB per formula unit, has a gap that is 0.07 eV narrower.", "The band gap is indirect, from Γ to the zone-boundary point k = (0.5, 0, 0). The least direct gap lies at Γ. Here k is in the reciprocal axes of the conventional cell."]}, "run_times": {"relaxation_and_ground_state": ["r²SCAN+rVV10 single point, 25 runs (spin-polarised): from 27 s (28 atoms, 12 k-points, light settings) to 3.1 min (28 atoms, 60 k-points) on 16 vCPUs, summing to 26 min.", "r²SCAN+rVV10 relaxation (28 atoms, 12 k-points, spin-polarised, 8 steps): 3.6 min on 16 vCPUs (AMD EPYC).", "r²SCAN+rVV10 single point with band energies, 3 runs (28 atoms, spin-polarised): from 2.3 min (12 k-points, bands at 12 k-points) to 4.3 min (60 k-points, bands at 10 k-points) on 16 vCPUs, summing to 9.6 min.", "r²SCAN+rVV10+SOC single point with band energies (28 atoms, 12 k-points, bands at 12 k-points): 10 min on 16 vCPUs (Intel Xeon).", "Together these used 13 vCPU-hours."]}}